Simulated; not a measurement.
{"formula": "K2Cd2O3", "space_group": "P2_1/c", "property": "Seebeck coefficient against doping and temperature", "of": {"carriers": "holes"}, "method": {"name": "Boltzmann equation at a constant relaxation time, on r²SCAN's bands with spin–orbit coupling", "program": "The DFT code and BoltzTraP2 26.3.1", "known_error": "In our only tests with gaps over 1 eV in r²SCAN, on three oxides and TiCoSb, whose gaps reach 2.2 eV, it fell short of all 14 measured coefficients, typically by a third."}, "notes": ["BoltzTraP2 interpolated the bands from 155 k-points that symmetry leaves distinct, and misses further points near the edges by about 1 meV.", "Each mass is that of one parabolic band with as many holes and the same conductivity or Seebeck coefficient. Those are of the holes alone, and count the undoped crystal's own among them.", "The values without an axis are for grains of all orientations side by side. In so low a symmetry the axes are the conductivity's principal ones, which are found anew at each doping and temperature.", "While one sign of carrier conducts, the coefficient depends on how the relaxation time changes with energy, and not on its length. The second set of values has scattering in proportion to the density of states, which in doped crystals missed measurements by more, nearly always falling short, and sometimes had the wrong sign.", "Doping only moves the Fermi level in the static crystal's bands, which is crude at 10²¹ per cm³. Phonon drag and polarons are left out, and whether the crystal can be so doped or so heated isn't calculated.", "The remaining notes are on the crystal's structure and ground state.", "The gap of an oxide of Zn, Cd, In or tetravalent Sn in r²SCAN is often half the real one."], "caution": "Some of these results are doubtful; see the notes after them.", "structure": {"cell": {"a": 6.423, "b": 6.629, "c": 6.768, "beta": 117.88}, "sites": [["K", "4e", 0.1596, 0.1546, 0.4118], ["Cd", "4e", 0.3386, 0.6262, 0.5773], ["O", "2a", 0, 0, 0], ["O", "4e", 0.3704, 0.5986, 0.2626]], "relaxed_in": "r²SCAN", "starting_structure": "a measured one from the Crystallography Open Database"}, "values": {"net_doping_per_cm3": [1e+18, 1e+19, 1e+20, 1e+21], "seebeck_coefficient_microvolt_per_K": {"300 K": [582, 388, 218, 95], "600 K": [727, 530, 336, 162], "900 K": [442, 592, 399, 210]}, "seebeck_coefficient_with_scattering_by_density_of_states_microvolt_per_K": {"300 K": [460, 266, 100, 13], "600 K": [606, 410, 218, 60], "900 K": [-619, 355, 295, 114]}, "seebeck_coefficient_by_axis_microvolt_per_K": {"best conducting": {"300 K": [548, 354, 246, 95], "600 K": [738, 540, 344, 161], "900 K": [527, 594, 399, 207]}, "second": {"300 K": [624, 428, 191, 90], "600 K": [710, 512, 320, 156], "900 K": [435, 582, 390, 203]}, "third": {"300 K": [588, 393, 219, 105], "600 K": [740, 542, 348, 178], "900 K": [276, 605, 417, 229]}}, "conductivity_over_relaxation_time_1e18_per_ohm_m_s": {"300 K": [0.017, 0.17, 1.5, 11], "600 K": [0.01, 0.1, 0.96, 7.7], "900 K": [0.0081, 0.062, 0.61, 5.3]}, "conductivity_over_relaxation_time_by_axis_1e18_per_ohm_m_s": {"best conducting": {"300 K": [0.025, 0.24, 2.0, 17], "600 K": [0.014, 0.14, 1.3, 11], "900 K": [0.01, 0.086, 0.84, 7.4]}, "second": {"300 K": [0.019, 0.19, 1.9, 12], "600 K": [0.011, 0.11, 1.1, 8.1], "900 K": [0.0087, 0.067, 0.65, 5.5]}, "third": {"300 K": [0.0081, 0.08, 0.74, 5.4], "600 K": [0.0049, 0.049, 0.48, 4.0], "900 K": [0.005, 0.033, 0.32, 2.9]}}, "undoped_seebeck_coefficient_microvolt_per_K": {"600 K": -745, "900 K": -536}, "undoped_seebeck_coefficient_with_scattering_by_density_of_states_microvolt_per_K": {"600 K": -888, "900 K": -574}, "undoped_seebeck_coefficient_by_axis_microvolt_per_K": {"best conducting": {"600 K": -734, "900 K": -535}, "second": {"600 K": -702, "900 K": -517}, "third": {"600 K": -810, "900 K": -559}}, "undoped_conductivity_over_relaxation_time_1e18_per_ohm_m_s": {"600 K": 0.0002, "900 K": 0.014}, "undoped_conductivity_over_relaxation_time_by_axis_1e18_per_ohm_m_s": {"best conducting": {"600 K": 0.00022, "900 K": 0.015}, "second": {"600 K": 0.00021, "900 K": 0.014}, "third": {"600 K": 0.00017, "900 K": 0.012}}, "undoped_carriers_of_each_sign_per_cm3": {"600 K": 1800000000000000.0, "900 K": 1.4e+17}, "fermi_level_below_the_valence_band_top_eV": {"300 K": [-0.1, -0.04, 0.03, 0.12], "600 K": [-0.3, -0.18, -0.06, 0.08], "900 K": [-0.53, -0.35, -0.17, 0.01]}, "conductivity_mass_in_electron_masses": {"300 K": [1.6, 1.6, 1.8, 2.5], "600 K": [2.8, 2.8, 2.9, 3.7], "900 K": [4.6, 4.6, 4.6, 5.3]}, "seebeck_mass_in_electron_masses": {"300 K": [2.0, 2.0, 2.4, 3.4], "600 K": [3.1, 3.1, 3.1, 3.4], "900 K": [3.4, 3.4, 3.4, 3.5]}, "highest_power_factor_over_relaxation_time_1e10_W_per_m_K2_s": {"300 K": 11, "600 K": 20, "900 K": 23}, "doping_at_that_power_factor_per_cm3": {"300 K": 6e+20, "600 K": 9e+20, "900 K": 1e+21}, "seebeck_coefficient_at_that_power_factor_microvolt_per_K": {"300 K": 123, "600 K": 170, "900 K": 210}, "gap_of_these_bands_eV": 1.07}, "ground_state": {"method": "r²SCAN", "program": "dft", "energy_above_hull_meV_per_atom": 0, "magnetic_order": "none"}, "notes_on_the_results": {"notes": ["The undoped crystal's own electrons and holes change the coefficient by 10 μV/K or more up to 10¹⁸ per cm³ at 900 K, and the second set's often at heavier doping and lower temperature too. Those values hang on the gap, and on giving electrons and holes the same relaxation time. r²SCAN usually makes a gap too narrow. HSE06 gives these bands a gap of 1.93 eV.", "The bands have a gap of 1.07 eV, against a gap of 1.07 eV without spin–orbit coupling.", "Within 0.3 eV of their top, the valence bands have maxima at Γ (one valley), at Γ (one valley, 0.06 eV lower), at the zone-boundary point k = (0, 0.5, 0.5) (one valley, 0.19 eV lower) and at Γ (one valley, 0.25 eV lower). Here k is in the reciprocal axes of the conventional cell. Valleys with a barrier of under 15 meV between them count as one.", "The undoped values hang on the gap, and the coefficient above all on the assumption that electrons and holes have the same relaxation time. At 600 K they hold only for a perfect crystal, since a real one's defects can outnumber so few carriers. At 600 K the coefficient can be tens of μV/K off, since the sums count no state over 18 kT from the Fermi level. At 300 K the gap is too wide for the sums to give them.", "The highest power factor is sought among the dopings of 10¹⁷ to 10²¹ per cm³ that give the coefficient the carriers' own sign, and leave the Fermi level within 0.5 eV of the gap. At 900 K it is still rising at one of those limits."]}, "run_times": {"this_property": ["r²SCAN+SOC single point with band energies, 3 runs (14 atoms, 36 k-points): from 19 s (bands at 48 k-points) to 45 s (bands at 79 k-points) on 16 vCPUs, summing to 1.7 min.", "BoltzTraP2, band interpolation and Boltzmann transport (14 atoms, 11 bands, 155 irreducible k-points): 5 s on 4 vCPUs (AMD EPYC).", "BoltzTraP2, band interpolation and search for valleys (14 atoms, 11 bands, 155 irreducible k-points): 3 s on 4 vCPUs (AMD EPYC).", "Together these used 27 vCPU-minutes."]}}